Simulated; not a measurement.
{"formula": "Ni2AuAl", "space_group": "Pmmn", "property": "optical response and colour of a metal", "method": {"name": "r²SCAN", "program": "dft", "known_error": "In our tests on 21 metals, its reflectance near 633 nm missed the measured one by 4 percentage points in the median, but by 19 to 28 in copper, TiN and AuAl₂, and in an earlier test by 38 in VN."}, "notes": ["The spectrum is that of independent particles, without local fields or spin–orbit coupling. The free electrons' damping isn't calculated, but taken as 0.1 eV. The transitions between bands are smeared by 0.1 eV, and their lifetimes, which would smooth peaks and dips, are left out.", "A reflectance is a flat surface's at normal incidence, and the colour is that of its mirror reflection in daylight. They and ε are means over polarisations. The film is free-standing and has that mean ε, and the sunlight is AM1.5G. The sphere is far smaller than the wavelength, and a value for a range is a mean over photon energy.", "r²SCAN puts the filled d bands of Au too high, so any transitions from them begin too low, in a true metal by some tenths of an eV.", "The lowest plasmon is taken as the first energy at which ε₁ rises through zero with an ε₂ under 2, or under 5 if that zero is sharp. The strongest peak of energy loss can lie far higher. Over 8 eV ε₁ often grazes zero, so the plasmon can be many eV wide, and another zero could have counted. Its energy hasn't been tested against measurement."], "structure": {"origin_choice": 2, "cell": {"a": 4.233, "b": 5.354, "c": 4.519}, "sites": [["Ni", "4e", 0.25, 0.5025, 0.1682], ["Au", "2a", 0.25, 0.25, 0.6731], ["Al", "2b", 0.25, 0.75, 0.697]], "relaxed_in": "r²SCAN", "starting_structure": "a calculated one from the Alexandria database"}, "values": {"unscreened_plasma_energy_of_free_electrons_eV": 4.88, "least_unscreened_plasma_energy_over_polarisations_eV": 4.37, "polarisation_of_plasmon_and_onset": "along a", "lowest_plasmon_eV": 15.21, "interband_onset_eV": null, "reflectance_percent": {"450 nm": 49, "550 nm": 53, "633 nm": 57, "650 nm": 57}, "permittivity_at_633_nm": {"ε1": -4.0, "ε2": 18}, "interband_ε2": {"0.5 eV": 75, "0.75 eV": 37, "1 eV": 28, "1.25 eV": 24, "1.5 eV": 20, "2 eV": 17, "3 eV": 12, "5 eV": 5.8}, "plasmonic_quality_−ε1/ε2_at_633_nm": 0.22, "colour_CIELAB": {"L*": 78, "a*": 1, "b*": 5, "C*": 5}, "sunlight_absorbed_by_an_opaque_piece_percent": 39, "daylight_through_a_10_nm_film_percent": 28, "width_of_hyperbolic_range_eV": 0.0, "absorption_of_a_small_sphere_in_water_um2_per_um3": {"400 to 700 nm": 19, "700 to 1350 nm": 5.7}, "mean_interband_ε2_from_800_to_2500_nm": 33}, "ground_state": {"method": "r²SCAN", "program": "dft", "energy_above_hull_meV_per_atom": 72, "magnetic_order": "none"}, "notes_on_the_results": {"notes": ["The free electrons' plasma energy is 4.88 eV (5.2 along a, 4.4 along b and 5.0 along c). The plasmon is given for light polarised along a, where the crystal conducts best. That polarisation's ε₁ first rises through zero at 4.29 eV, but with an ε₂ of 7.1 that is too damped to count as a plasmon. The lowest zero that is sharp, or has little loss, is the plasmon at 15.21 eV.", "Up to 8 eV, the mean ε₂ of the transitions between bands has a local peak of 7.1 at 6.2 eV. For light polarised along a, the ε₂ of the transitions between bands is already over 1 at 0.3 eV, the lowest energy that is looked at, so no onset is given. A clear window, in which it stays under 1 just above the plasmon, is looked for only where the plasmon lies under 5 eV.", "At 633 nm, depending on the polarisation, it reflects 57% along a, 53% along b and 61% along c, a contrast of 8 points.", "The absorption of a small sphere of it in water has no strong, clear peak between 0.5 and 5 eV, but rises to 70 μm² per μm³ by 5 eV. The sphere's plasmon needs ε₁ near −3.5 and a small ε₂.", "From 2.12 eV to 2.98 eV, ε₁ is negative for one polarisation and positive for another, and that is the widest of several such stretches. But to count as hyperbolic it has to be larger in size than ε₂ in both, and no such range is 0.05 eV wide. Within that stretch it comes nearest at 2.49 eV, where ε is −2.3 + 13i along a, 1.6 + 15i along b and −5.4 + 12i along c."]}, "run_times": {"this_property": ["r²SCAN single point with independent-particle optics (8 atoms, 588 k-points, 294-point k-mesh for the optics, 115 bands, k·p interpolation between the k-points): 2.2 min on 4 vCPUs (Intel Xeon)."]}}